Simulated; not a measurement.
{"formula": "Rb2NaNbSe4", "space_group": "Fddd", "property": "electric field gradients and quadrupole couplings", "method": {"name": "r²SCAN+rVV10", "program": "dft", "known_error": "In our tests on 74 crystals, 83 quadrupole couplings of various elements lay typically 10% from the measured ones, and within 25% four times in five, though small ones can be far off."}, "notes": ["The gradients are for atoms at rest. Vzz is the tensor's principal value of largest size. A coupling is the size of eQVzz/h, for the isotope's tabulated quadrupole moment Q (Stone, IAEA, INDC(NDS)-0833, 2021).", "The remaining notes are on the crystal's structure and ground state.", "The gap in r²SCAN+rVV10 is typically 20 to 30% too narrow, by our tests."], "caution": "Some of these results are doubtful; see the notes after them.", "structure": {"origin_choice": 2, "cell": {"a": 6.771, "b": 13.801, "c": 23.461}, "sites": [["Rb", "16g", 0.125, 0.125, 0.4426], ["Na", "8a", 0.125, 0.125, 0.125], ["Nb", "8b", 0.125, 0.125, 0.625], ["Se", "32h", 0.076, 0.2719, 0.9342]], "relaxed_in": "r²SCAN+rVV10", "starting_structure": "a calculated one, made by putting other elements into a structure from the Materials Project or the Crystallography Open Database and relaxing it with the learned potential PET-OMat"}, "values": {"sites": {"Rb": {"Vzz_1e21_V_per_m2": 2.67, "asymmetry": 0.88, "isotope": "87Rb", "quadrupole_coupling_size_MHz": 8.63, "highest_NQR_line_MHz": 4.84}, "Na": {"Vzz_1e21_V_per_m2": -1.08, "asymmetry": 0.1, "Vzz_axis": "along a", "isotope": "23Na", "quadrupole_coupling_size_MHz": 2.71, "highest_NQR_line_MHz": 1.36}, "Nb": {"Vzz_1e21_V_per_m2": -2.06, "asymmetry": 0.39, "isotope": "93Nb", "quadrupole_coupling_size_MHz": 15.9, "highest_NQR_line_MHz": 2.62}, "Se": {"Vzz_1e21_V_per_m2": -1.31, "asymmetry": 0.86}}}, "ground_state": {"method": "r²SCAN+rVV10", "program": "dft", "energy_above_hull_meV_per_atom": 39, "magnetic_order": "none"}, "notes_on_the_results": {"notes": ["Where the asymmetry is near 1, Vzz's sign and axis say little."]}, "run_times": {"this_property": ["r²SCAN+rVV10 single point with electric field gradients (16 atoms, 81 k-points): 17 s on 16 vCPUs (Intel Xeon)."]}}